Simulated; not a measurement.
{"formula": "Ba2Co(AsO4)2", "space_group": "P-1", "property": "infrared spectrum", "method": {"name": "r²SCAN+U (U = 2.3 eV on Co), from the harmonic vibrations at Γ and the Born charges, with those charges from Berry phases, and with the electronic permittivity in HSE06", "program": "dft", "known_error": "In our tests of r²SCAN on 200 measured infrared and Raman lines of 41 crystals, half of the frequencies were within 1.6% and nine in ten within 7%, soft ones worst, but no intensity was compared with a measurement; none of those tests was on a magnet."}, "notes": ["In our tests HSE06's electronic permittivity was 5% below the measured one in MnO, and 7 to 25% below PBEsol+U's in four oxides.", "By symmetry, the optical modes are 18Ag, seen in Raman spectra alone; and 18Au, seen in infrared spectra alone.", "Only a few kinds of bond are examined in naming a mode's motion, so it may also stretch others.", "The lines are at their harmonic, transverse frequencies. Stability away from Γ wasn't calculated. Intensities are areas, averaged over directions and for a mole of the formula as it's written. A relative one has the largest as 100, and is null where symmetry forbids the line. Only the main shares of the kinetic energy are given.", "The remaining notes are on the crystal's structure and ground state.", "In our tests on oxides, the gap in r²SCAN with a U missed measured ones by 0.5 eV on average, and was about as often too wide as too narrow.", "r²SCAN+U can choose the wrong magnetic order, or give one to a crystal that really has none."], "caution": "Some of these results are doubtful; see the notes after them.", "structure": {"cell": {"a": 4.861, "b": 5.601, "c": 7.959, "alpha": 92.07, "beta": 85.92, "gamma": 82.98}, "sites": [["Ba", "2i", 0.2026, 0.3933, 0.7264], ["Co", "1a", 0, 0, 0], ["As", "2i", 0.3593, 0.1503, 0.2229], ["O", "2i", 0.2038, 0.2891, 0.0597], ["O", "2i", 0.2548, 0.8726, 0.2163], ["O", "2i", 0.2625, 0.3307, 0.3955], ["O", "2i", 0.2888, 0.8769, 0.8018]], "relaxed_in": "r²SCAN+U (U = 2.3 eV on Co)", "starting_structure": "a calculated one from the Open Quantum Materials Database"}, "values": {"infrared_active_lines": 18, "strongest_line_cm-1": 769, "its_intensity_km_per_mol": 929, "total_intensity_km_per_mol": 6288, "highest_polar_longitudinal_frequency_cm-1": 898, "lines": [{"frequency_cm-1": 59, "symmetry": "Ag", "relative_intensity": null, "raman_active": true, "kinetic_energy": "Ba 52%, As 26%, O 22%"}, {"frequency_cm-1": 62, "symmetry": "Ag", "relative_intensity": null, "raman_active": true, "kinetic_energy": "Ba 87%"}, {"frequency_cm-1": 81, "symmetry": "Au", "relative_intensity": 13, "raman_active": false, "kinetic_energy": "Ba 49%, O 20%, As 17%"}, {"frequency_cm-1": 98, "symmetry": "Ag", "relative_intensity": null, "raman_active": true, "kinetic_energy": "Ba 67%, O 19%"}, {"frequency_cm-1": 120, "symmetry": "Ag", "relative_intensity": null, "raman_active": true, "kinetic_energy": "Ba 57%, O 23%, As 20%"}, {"frequency_cm-1": 121, "symmetry": "Au", "relative_intensity": 18, "raman_active": false, "kinetic_energy": "Ba 51%, As 20%, O 20%"}, {"frequency_cm-1": 133, "symmetry": "Au", "relative_intensity": 27, "raman_active": false, "kinetic_energy": "Ba 53%, O 20%"}, {"frequency_cm-1": 133, "symmetry": "Ag", "relative_intensity": null, "raman_active": true, "kinetic_energy": "O 57%, As 37%", "motion": "shifts AsO₄ groups"}, {"frequency_cm-1": 144, "symmetry": "Ag", "relative_intensity": null, "raman_active": true, "kinetic_energy": "O 47%, As 33%, Ba 20%", "motion": "shifts AsO₄ groups"}, {"frequency_cm-1": 149, "symmetry": "Au", "relative_intensity": 5, "raman_active": false, "kinetic_energy": "O 48%, Co 38%"}, {"frequency_cm-1": 164, "symmetry": "Au", "relative_intensity": 20, "raman_active": false, "kinetic_energy": "O 52%, Co 39%"}, {"frequency_cm-1": 192, "symmetry": "Ag", "relative_intensity": null, "raman_active": true, "kinetic_energy": "O 97%", "motion": "turns AsO₄ groups"}, {"frequency_cm-1": 202, "symmetry": "Au", "relative_intensity": 13, "raman_active": false, "kinetic_energy": "O 60%, Co 30%"}, {"frequency_cm-1": 209, "symmetry": "Ag", "relative_intensity": null, "raman_active": true, "kinetic_energy": "O 81%", "motion": "turns AsO₄ groups"}, {"frequency_cm-1": 213, "symmetry": "Ag", "relative_intensity": null, "raman_active": true, "kinetic_energy": "O 72%, As 26%"}, {"frequency_cm-1": 221, "symmetry": "Au", "relative_intensity": 21, "raman_active": false, "kinetic_energy": "O 62%, Co 34%"}, {"frequency_cm-1": 233, "symmetry": "Au", "relative_intensity": 2, "raman_active": false, "kinetic_energy": "O 80%, Co 16%", "motion": "turns AsO₄ groups"}, {"frequency_cm-1": 289, "symmetry": "Ag", "relative_intensity": null, "raman_active": true, "kinetic_energy": "O 99%", "motion": "bends AsO₄ groups"}, {"frequency_cm-1": 302, "symmetry": "Au", "relative_intensity": 2, "raman_active": false, "kinetic_energy": "O 66%, Co 23%", "motion": "bends AsO₄ groups"}, {"frequency_cm-1": 325, "symmetry": "Au", "relative_intensity": 16, "raman_active": false, "kinetic_energy": "O 53%, Co 32%, As 15%"}, {"frequency_cm-1": 350, "symmetry": "Ag", "relative_intensity": null, "raman_active": true, "kinetic_energy": "O 89%", "motion": "bends AsO₄ groups"}, {"frequency_cm-1": 354, "symmetry": "Au", "relative_intensity": 21, "raman_active": false, "kinetic_energy": "O 87%", "motion": "bends AsO₄ groups"}, {"frequency_cm-1": 386, "symmetry": "Au", "relative_intensity": 67, "raman_active": false, "kinetic_energy": "O 74%, As 26%", "motion": "bends AsO₄ groups"}, {"frequency_cm-1": 400, "symmetry": "Ag", "relative_intensity": null, "raman_active": true, "kinetic_energy": "O 76%, As 24%", "motion": "bends AsO₄ groups"}, {"frequency_cm-1": 409, "symmetry": "Ag", "relative_intensity": null, "raman_active": true, "kinetic_energy": "O 85%", "motion": "bends AsO₄ groups"}, {"frequency_cm-1": 417, "symmetry": "Au", "relative_intensity": 27, "raman_active": false, "kinetic_energy": "O 77%, As 17%", "motion": "bends AsO₄ groups"}, {"frequency_cm-1": 443, "symmetry": "Au", "relative_intensity": 63, "raman_active": false, "kinetic_energy": "O 78%", "motion": "bends AsO₄ groups"}, {"frequency_cm-1": 467, "symmetry": "Ag", "relative_intensity": null, "raman_active": true, "kinetic_energy": "O 87%", "motion": "bends AsO₄ groups"}, {"frequency_cm-1": 767, "symmetry": "Ag", "relative_intensity": null, "raman_active": true, "kinetic_energy": "O 81%, As 19%", "motion": "stretches As–O antisymmetrically"}, {"frequency_cm-1": 769, "symmetry": "Au", "relative_intensity": 100, "raman_active": false, "kinetic_energy": "O 82%, As 18%", "motion": "stretches As–O antisymmetrically"}, {"frequency_cm-1": 795, "symmetry": "Ag", "relative_intensity": null, "raman_active": true, "kinetic_energy": "O 84%, As 16%", "motion": "stretches As–O antisymmetrically"}, {"frequency_cm-1": 797, "symmetry": "Au", "relative_intensity": 93, "raman_active": false, "kinetic_energy": "O 85%, As 15%", "motion": "stretches As–O antisymmetrically"}, {"frequency_cm-1": 804, "symmetry": "Au", "relative_intensity": 75, "raman_active": false, "kinetic_energy": "O 89%", "motion": "stretches As–O"}, {"frequency_cm-1": 807, "symmetry": "Ag", "relative_intensity": null, "raman_active": true, "kinetic_energy": "O 94%", "motion": "stretches As–O"}, {"frequency_cm-1": 838, "symmetry": "Au", "relative_intensity": 93, "raman_active": false, "kinetic_energy": "O 86%", "motion": "stretches As–O"}, {"frequency_cm-1": 851, "symmetry": "Ag", "relative_intensity": null, "raman_active": true, "kinetic_energy": "O 82%, As 18%", "motion": "stretches As–O antisymmetrically"}]}, "ground_state": {"method": "r²SCAN+U", "program": "dft", "energy_above_hull_meV_per_atom": 37, "magnetic_order": "antiferromagnetic"}, "notes_on_the_results": {"notes": ["The second strongest line, at 797 cm⁻¹, is 93% as strong as the strongest, so a small error could make them change places.", "The Born charges, as means over directions and each element's atoms, are 2.75 for Ba, 1.99 for Co, 3.24 for As and −1.75 for O. A line's dipole needn't follow from the mean Born charges, since their principal values run from 1.15 to 2.55 for Co, from 2.53 to 3.70 for As and from −2.75 to −1.01 for O.", "The remaining notes are on the crystal's structure and ground state.", "The crystal's relaxation moved far from the starting structure."]}, "run_times": {"this_property": ["r²SCAN+U finite-difference Γ-point phonons with their ground state (26 atoms, 30 k-points, spin-polarised): 25 min on 16 vCPUs (Intel Xeon).", "r²SCAN+U single point with Berry-phase polarisation, 40 runs (26 atoms, 36 k-points, spin-polarised): 19 to 91 s each on 16 vCPUs, summing to 35 min.", "HSE06 single point (26 atoms, 8 k-points, spin-polarised): 4.9 min on 16 vCPUs (Intel Xeon).", "HSE06 DFPT permittivity and Born charges with their ground state (26 atoms, 8 k-points, further k-points of its own for the field's response, spin-polarised): 8.0 min on 32 vCPUs (Intel Xeon).", "Together these used 22 vCPU-hours."]}}